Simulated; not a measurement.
{"formula": "CaCr2S4", "space_group": "Imma", "property": "band gap", "method": {"name": "HSE06, without phonons or spin–orbit coupling", "program": "dft", "known_error": "In our tests on 44 magnetic insulators of 3d metals, HSE06 missed the measured gap, mostly an edge of absorption, by 0.7 eV on average, and was usually too wide."}, "notes": ["The least direct gap is taken within one spin.", "HSE06 can open a false gap in a magnetic chalcogenide, pnictide or intermetallic compound of V, Cr, Fe, Co or Ni that is really a metal, or make a real gap far too wide: in one of our tests three times the measured one.", "The remaining notes are on the crystal's structure and ground state.", "r²SCAN can choose the wrong magnetic order, or give one to a crystal that really has none."], "caution": "The crystal's structure or ground state is in some doubt; see the notes after the results.", "values": {"band_gap_eV": 1.84, "gap_type": "between opposite spins", "valence_top_at": "Γ", "conduction_bottom_at": "Γ", "least_direct_gap_eV": 2.02, "least_direct_gap_at": "Γ"}, "structure": {"cell": {"a": 7.258, "b": 7.403, "c": 10.183}, "sites": [["Ca", "4a", 0, 0, 0], ["Cr", "4b", 0, 0, 0.5], ["Cr", "4c", 0.25, 0.25, 0.25], ["S", "8h", 0, 0.0277, 0.2642], ["S", "8i", 0.2209, 0.25, 0.4905]], "relaxed_in": "r²SCAN", "starting_structure": "a calculated one from the Alexandria database"}, "ground_state": {"method": "r²SCAN", "program": "dft", "energy_above_hull_meV_per_atom": 51, "band_gap_eV": 1.12, "magnetic_order": "ferromagnetic"}, "notes_on_the_results": {"notes": ["The valence top is in the majority spin, and the conduction bottom in the other.", "The remaining notes are on the crystal's structure and ground state.", "The gap depends on the magnetic order: on the k-points of the final runs in r²SCAN, an order with opposed spins at +12.1 meV per Cr has a gap about 0.4 eV wider than the given order's."]}, "run_times": {"this_property": ["HSE06 single point with band energies (14 atoms, 3×3×3 k-mesh, bands at 7 k-points, spin-polarised): 34 s on 16 vCPUs (AMD EPYC)."]}}